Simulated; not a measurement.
{"step": "Zn(C2H5)2* + MoCl5* → Zn(C2H5)2Cl* + MoCl4*", "face": "Mo(110)", "about": "Part of a network of reactions for the thermal atomic layer deposition of Mo on itself. The slab was cut from the crystal at rev-vdW-DF2's lattice (a = 3.149 Å), and is 6.7 Å thick, with its lowest 50% of atoms held. In rev-vdW-DF2's tests of this slab with Cl, CO and an adatom, a finer k-mesh than the energies' moved an energy of adsorption by up to 0.03 eV (1.5%), a wider cell (where the site was the same) by 0.02 eV (0.8%), and more held layers by 0.02 eV (0.9%), where the percentages are of those energies' mean size. ", "method": "Plane-wave PAW DFT in our DFT code. rev-vdW-DF2 made the structures and vibrations, from starts that learned potentials proposed, and r²SCAN+rVV10, optB88-vdW and RPBE are single points on those structures. optB88-vdW is close kin to rev-vdW-DF2, so their agreement shows little, and RPBE has no dispersion, so it binds large fragments too weakly. A star marks what is adsorbed. Each fragment is alone in its cell on a clean face, where a film that grows is crowded and rough. Energies are electronic, with no zero-point energy unless they say so. The slab is Mo64, with its lowest 32 atoms held, in a cell of 1.12 nm² by 25 Å, with a dipole correction. Its k-mesh is 2×2 shifted for structures and 3×3 for energies, which are extrapolated from a Gaussian smearing of 0.2 eV. Each energy had a search for lower electronic states. rev-vdW-DF2's also tested for a magnet, and the other methods have spin only where it found one. Reactants and products are each at their lowest found, and apart, from runs that aren't among those timed here. For a metal complex that any cycle doses, a whole silane, H2, O2, O3 and N2O, that is only among the forms in which it lands from the gas.", "search": "The learned potential PET-MAD began 36 scans and 80 guesses with the bonds half made, and refined the lowest.", "known_errors": ["Against 9 binding energies of H, O and small molecules on Ru, Rh and Ir, derived from measurements, the mean absolute error was 0.33 eV (29% of the mean size) in rev-vdW-DF2, 0.49 (43%) in r²SCAN+rVV10, 0.33 (29%) in optB88-vdW and 0.29 (25%) in RPBE. In rev-vdW-DF2, all of them were too strong. RPBE's error is mostly that of NH₃ and two alkanes, which it binds too weakly or not at all. In rev-vdW-DF2, 7 differences between them of over 0.2 eV (0.61 on average) were 25% off, and 100% had the right sign. So rev-vdW-DF2 missed our pass mark (0.2 eV and 25%, with differences under 50% off and 85% right in sign). Trends between faces are barely tested. No measured case had a halogen, a precursor or a large ligand, or was on Mo or a compound.", "In all 26 whole reactions that were checked against tabulated enthalpies (of metal halides, carbonyls and RuO₄), all four methods put the way from the gaseous precursor to the film too far uphill, by a mean 1.6 to 1.9 eV a molecule (47% to 57% of the mean size). Their spread doesn't show this error, and how it's shared among the steps is unknown.", "A random 162 steps were searched again on PET-MAD alone, about three times as hard and from another seed. In rev-vdW-DF2 its top was over 0.1 eV lower (about 14% of a typical barrier) in 24, and that much higher in 11. Only 10 of the lower ones were converged saddles that lead to the products, and those were at most 0.5 eV lower.", "As a test of the program alone, VASP made r²SCAN+rVV10 single points on the same structures for 1099 steps of smaller fragments without spin. Its barriers differed from our DFT code's by a mean 0.004 eV (0.6% of their mean size), and by at most 0.03."], "outcome": "Its barrier is unknown, which doesn't show that the step is slow. The search with the potential found no path from these reactants to these products.", "notes": ["Zn(C2H5)2Cl* has no energy, as it relaxed to Zn(C2H5)* + C2H5* + Cl*."], "run_times": ["a search for a fragment's poses with the learned potential PET-MAD (115 atoms): 2,025 s on 16 vCPUs (Intel Xeon).", "a search for a step's saddles with the learned potential PET-MAD (121 atoms): 2,180 s on 16 vCPUs (AMD EPYC)."]}